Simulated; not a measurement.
{"formula": "RbSCN", "space_group": "Pnma", "property": "electric field gradients and quadrupole couplings", "method": {"name": "r²SCAN+rVV10", "program": "dft", "known_error": "In our tests on 74 crystals, 83 quadrupole couplings of various elements lay typically 10% from the measured ones, and within 25% four times in five, though small ones can be far off."}, "notes": ["The gradients are for atoms at rest. Vzz is the tensor's principal value of largest size. A coupling is the size of eQVzz/h, for the isotope's tabulated quadrupole moment Q (Stone, IAEA, INDC(NDS)-0833, 2021).", "The remaining notes are on the crystal's structure and ground state.", "The gap in r²SCAN+rVV10 is typically 20 to 30% too narrow, by our tests."], "structure": {"cell": {"a": 16.014, "b": 4.728, "c": 5.887}, "sites": [["Rb", "4c", 0.1068, 0.25, 0.1136], ["C", "4c", 0.3764, 0.25, 0.1625], ["N", "4c", 0.4248, 0.25, 0.3135], ["S", "4c", 0.3097, 0.25, 0.9528]], "relaxed_in": "r²SCAN+rVV10", "starting_structure": "a calculated one, made by putting other elements into a structure from the Materials Project or the Crystallography Open Database and relaxing it with the learned potential PET-OMat"}, "values": {"sites": {"Rb": {"Vzz_1e21_V_per_m2": 3.44, "asymmetry": 0.31, "isotope": "87Rb", "quadrupole_coupling_size_MHz": 11.1, "highest_NQR_line_MHz": 5.64}, "C": {"Vzz_1e21_V_per_m2": -3.47, "asymmetry": 0.01}, "N": {"Vzz_1e21_V_per_m2": -4.45, "asymmetry": 0.03, "Vzz_axis": "towards a neighbouring C", "isotope": "14N", "quadrupole_coupling_size_MHz": 2.2, "highest_NQR_line_MHz": 1.67}, "S": {"Vzz_1e21_V_per_m2": 21.9, "asymmetry": 0.0, "isotope": "33S", "quadrupole_coupling_size_MHz": 36.8, "highest_NQR_line_MHz": 18.4}}}, "ground_state": {"method": "r²SCAN+rVV10", "program": "dft", "energy_above_hull_meV_per_atom": 62, "magnetic_order": "none"}, "notes_on_the_results": {"notes": ["Among the atoms of N, Vzz lies along 2 different directions.", "By Löwdin's projections, N's p orbital along the axis of Vzz holds 1.46 electrons, and the two across it 1.25 each on average. These counts move charge from anions to cations, so they compare only between sites with like neighbours, and to about 0.03 electron. In our tests such counts followed large changes of a gradient, but not always those of about 10%."]}, "run_times": {"this_property": ["r²SCAN+rVV10 single point with electric field gradients (16 atoms, 100 k-points): 8 s on 16 vCPUs (Intel Xeon).", "r²SCAN+rVV10 single point (16 atoms, 100 k-points): 16 s on 16 vCPUs (Intel Xeon).", "Together these used 6.4 vCPU-minutes."]}}